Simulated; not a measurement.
{"film": "amorphous SiO₂ with one OH group to six Si", "gas": "CH₃OH", "bond": "Si–OH", "reaction": "Si–OH + CH₃OH → Si–OCH₃ + H₂O", "method": "Plane-wave PAW DFT in VASP 6.6.1, at Γ, in fixed periodic cells with one molecule and no spin. The learned potential PET-MAD, with D3(BJ), proposed paths from each bond's roomiest sides, chose the bonds that DFT repeats, and chose the optimiser's steps. r²SCAN+rVV10 converged every minimum and saddle on its own forces at 400 eV, and relaxed down both sides of each saddle. Vibrations, and the energies that an outcome or a doubt quotes, are also at those settings. The other energies are single points at those structures, at 600 eV and with harder PAW datasets for most non-metals, in r²SCAN+rVV10, r²SCAN, rev-vdW-DF2 and PBE0-D3(BJ), of which the last three may prefer other structures. The top and the products were also tried as a triplet and with opposed spins, in r²SCAN+rVV10.", "cells": "The film is modelled by 5 periodic cells, with no surface, which were chosen from 12 for a low energy and a wide gap. Each was built from chosen groups, with no dangling bond, by Wooten, Winer and Weaire's bond switching on our own rough springs, at a chosen 2.15 g/cm³, so its chemistry is assumed, and a deposited film has more defects. The learned potential PET-MAD-S 1.6 then relaxed each, with or without a brief anneal, and kept whichever of 60 or more local disturbances lowered it, and r²SCAN+rVV10 relaxed it to zero stress. This record uses 5 of them, with their atoms relaxed again in VASP.", "atoms_in_a_cell": {"Si": 36, "O": 75, "H": 6}, "check_against_measurements": "These reactions missed our check against the literature, which is thin, and covers only H₂O and H₂ at Si–O, Ge–O, Si–Si and Si–N. With zero-point energies, r²SCAN+rVV10's lowest energies of reaction were 0.5 to 1.6 eV under four measured enthalpies, in silica, a sodium silicate and amorphous silicon, with one sign right. That mean error of 1.1 eV, or 530% of their size, misses both our first mark of 35% and the looser 0.3 eV that replaced it. Looking afterwards, we found each measured value between our lowest and typical ones, so these quickly made cells' most strained bonds are probably weaker than those that such measurements see. Only two of three measured orders were right, as H₂ came out harder to free from silicon than from its nitride. Two barriers met their mark of 25% on average, which says little: H₂'s release from silicon was 36% too high, and SiO₂'s typical barrier for H₂O matched a value that a model only extrapolates from the growth of cracks.", "known_errors": "In 14 such reactions of small molecules, all four functionals put the top too low against CCSD(T), by 0.16 to 0.23 eV on average (12 to 18%). So their agreement doesn't bound the error, and a rate may be 10³ to 10⁴ times too high at 25 °C, though tunnelling would raise the true one. Their energies of reaction were 0.03 to 0.05 eV off (4 to 8%). At 26 bonds in films, none of them a sulphide or selenide, our second DFT code agreed in r²SCAN+rVV10 to about 0.01 eV (1 to 2%). So did a 2×2×2 mesh, but for In₂O₃ and silicon's Si–Si, where it was 0.05 to 0.08 eV higher (3 to 13%). The search can miss the molecule's lowest pose near a bond, which leaves a barrier too low. The rest is by the learned potential. In a cell twice as wide, tops moved by 0.05 eV on average (3%) and products by 0.08 eV (13%), mostly down. The choice of random bonds leaves a typical value unsure by about 0.2 eV (11% of a top, and 27% of an energy of reaction), and a lowest value depends on these cells' few most strained bonds. In eight cases of silicon's compounds with no metal, a search with twice the effort moved no lowest or median top or energy of reaction by over 0.07 eV (7% of their mean size).", "definitions": "The molecule H–Y splits across one of the film's bonds M–X, to give M–Y and X–H. Here M is Si, X is O, and Y is the molecule's O. Energies over the free gas include the strain of making room in a cell of fixed volume, which a surface would spare, and which can outweigh the bonds' own energies in a dense film or for a large molecule. The molecule reacts alone, inside the film. A second molecule, a surface, a charge or a radical can lower the barrier greatly. Other reactions, as where H goes to an atom that isn't bonded to M, weren't searched, and may be easier or end lower. These products too may lie lower once they have moved further apart. The top is the path's highest saddle, and the barrier counts from the lowest minimum found before it, which is usually the intact molecule near the bond or bound to M. Its way through the film to that minimum isn't included, and may be the slower step. The potential also proposed other forms of the molecule and of the products near the path's two ends, and the ways between those and the path weren't followed. The energy of reaction is that of the products' lowest form found, with the molecule that leaves taken to the gas. Where the film relaxed lower once the gas was taken away, energies count from that. Rates are for one bond, by harmonic transition-state theory, with no tunnelling or back reaction. Only the molecule, M, X and X's own H vibrate, none more softly than 60 cm⁻¹. A prefactor goes with the barrier as given, and so holds the zero-point term. The rate at 1 bar is the rate once there times the chance that a molecule is there, in equilibrium with an ideal gas, and free energies have each gas at 1 bar. The film needn't last at these temperatures.", "search": "The cells have 30 such bonds. The potential searched 30 at random. At the random ones it found a saddle at 30. Those counts aren't DFT's. At each bond with a barrier the potential then tried eight more poses of the intact molecule, and any in which the film had moved far or settled was passed over. DFT relaxed the lowest if it looked likely to add at least 0.08 eV and a tenth to the barrier, beyond any lasting change of the film at the path's start. ", "summary_eV": {"the lowest top over the free gas": {"r²SCAN+rVV10": 0.43, "r²SCAN": 0.82, "rev-vdW-DF2": 0.42, "PBE0-D3(BJ)": 0.59}, "the barrier at the bond with the lowest top": {"r²SCAN+rVV10": 1.04, "r²SCAN": 1.06, "rev-vdW-DF2": 0.92, "PBE0-D3(BJ)": 1.11}, "the lowest energy of reaction": {"r²SCAN+rVV10": -0.18, "r²SCAN": 0.0, "rev-vdW-DF2": -0.19, "PBE0-D3(BJ)": -0.17}, "a typical top over the free gas": {"r²SCAN+rVV10": 1.0, "r²SCAN": 1.39, "rev-vdW-DF2": 1.05, "PBE0-D3(BJ)": 1.13, "note": "It's over 3 bonds. A doubt at one of them: The path's stretches weren't all joined by saddles' own descents, so it may have a further hump."}, "a typical barrier": {"r²SCAN+rVV10": 1.49, "r²SCAN": 1.5, "rev-vdW-DF2": 1.39, "PBE0-D3(BJ)": 1.5, "note": "It's over 3 bonds. A doubt at one of them: The path's stretches weren't all joined by saddles' own descents, so it may have a further hump."}, "a typical energy of reaction": {"r²SCAN+rVV10": 0.1, "r²SCAN": 0.27, "rev-vdW-DF2": 0.14, "PBE0-D3(BJ)": 0.08, "note": "It's over 3 bonds."}}, "methods_agree_on": {"the sign of the lowest energy of reaction": true, "the sign of a typical energy of reaction": true, "the order of the bonds' tops": true, "the order of their energies of reaction": true}, "bonds": [{"cell": 2, "atoms_M_and_X": [11, 37], "chosen_for": "a low top", "outcome": "The path has 2 saddles.", "over_the_free_gas_and_the_bare_film_eV": {"before the top": {"r²SCAN+rVV10": -0.59, "r²SCAN": -0.22, "rev-vdW-DF2": -0.49, "PBE0-D3(BJ)": -0.49}, "top": {"r²SCAN+rVV10": 0.6, "r²SCAN": 0.98, "rev-vdW-DF2": 0.65, "PBE0-D3(BJ)": 0.73}, "products": {"r²SCAN+rVV10": 0.3, "r²SCAN": 0.49, "rev-vdW-DF2": 0.35, "PBE0-D3(BJ)": 0.33}}, "barrier_eV": {"r²SCAN+rVV10": 1.19, "r²SCAN": 1.2, "rev-vdW-DF2": 1.14, "PBE0-D3(BJ)": 1.21}, "r²SCAN+rVV10": {"zero-point_energies_to_add_eV": {"before the top": 0.04, "top": -0.03, "products": -0.03}, "top's_imaginary_wavenumber_with_the_rest_of_the_film_held_per_cm": 984, "each_step's_start,_saddle_and_end_over_the_path's_start,_at_the_search's_settings,_eV": [[0.0, 1.11, 0.69], [0.69, 1.03, 0.35]], "bare_film": {"M's_neighbours_Å": "O 1.61, O 1.62, O 1.63, O 1.63", "X's_neighbours_Å": "H 0.97, Si 1.61", "angles_at_X_from_M_degrees": [121], "distances_Å": {"M–X": 1.61}, "Bader_charges": {"M": 3.25, "X": -1.47}, "gap_at_Γ_eV": {"r²SCAN+rVV10": 6.28, "PBE0-D3(BJ)": 8.32}}, "before the top": {"distances_Å": {"M–X": 1.61, "M–Y": 3.1, "Y–H": 0.97, "X–H": 2.6}, "Bader_charges": {"M": 3.25, "X": -1.46, "Y": -1.18, "H": 0.62}, "Y's_neighbours_Å": "H 0.97, C 1.43", "gap_at_Γ_eV": {"r²SCAN+rVV10": 4.77, "PBE0-D3(BJ)": 6.78}}, "top": {"distances_Å": {"M–X": 1.76, "M–Y": 1.82, "Y–H": 1.3, "X–H": 1.15}, "Bader_charges": {"M": 3.26, "X": -1.42, "Y": -1.33, "H": 0.66}, "gap_at_Γ_eV": {"r²SCAN+rVV10": 5.39, "PBE0-D3(BJ)": 7.38}}, "products": {"distances_Å": {"M–Y": 1.59}, "Bader_charges": {"M": 3.25, "Y": -1.42}, "Y's_neighbours_Å": "C 1.42, Si 1.59", "gap_at_Γ_eV": {"r²SCAN+rVV10": 5.6, "PBE0-D3(BJ)": 7.56}}, "atoms_about_M_at_the_top_Å": "Si(M) 0.00 0.00 0.00; O 0.42 -1.31 -0.93; O 1.34 0.94 0.30; O -0.61 0.97 -1.25; O(X) -1.60 -0.12 0.70; O(Y) 0.20 -0.88 1.58; H(H) -1.09 -0.72 1.53; H -2.39 -0.38 0.17; Si 1.84 -2.06 -0.80; Si 2.85 0.57 -0.11; C 1.13 -0.75 2.64; H 2.15 -0.70 2.25; H 0.94 0.14 3.25; H 1.06 -1.64 3.27; O -3.69 -1.18 -0.78; O -2.68 -2.93 0.76; O -1.76 -2.31 3.13", "rates": {"25 °C": {"log10_prefactor_per_s": 12.8, "log10_rate_once_there_per_s": -7.3, "log10_rate_at_1_bar_per_s": -7.4, "its_range_over_the_methods": [-12.3, -6.8], "free_energy_of_reaction_eV": 0.35}, "400 °C": {"log10_prefactor_per_s": 11.9, "log10_rate_once_there_per_s": 3.0, "log10_rate_at_1_bar_per_s": -0.4, "its_range_over_the_methods": [-3.3, -0.4], "free_energy_of_reaction_eV": 0.41}, "900 °C": {"log10_prefactor_per_s": 11.6, "log10_rate_once_there_per_s": 6.5, "log10_rate_at_1_bar_per_s": 1.7, "its_range_over_the_methods": [0.0, 1.7], "free_energy_of_reaction_eV": 0.47}}}, "doubts": ["Some of these results are doubtful; see the notes after them."], "notes_on_the_results": {"doubts": ["With the gas taken from the path's start, the film relaxes to a form 0.12 eV over its first, so energies over the bare film may be too high by as much, and the barrier off by as much."]}}, {"cell": 2, "atoms_M_and_X": [19, 40], "chosen_for": "low products", "outcome": "The path has one saddle. The barrier counts from another minimum of the molecule's, which lies 0.38 eV under the path's start.", "over_the_free_gas_and_the_bare_film_eV": {"before the top": {"r²SCAN+rVV10": -0.76, "r²SCAN": -0.38, "rev-vdW-DF2": -0.6, "PBE0-D3(BJ)": -0.63}, "top": {"r²SCAN+rVV10": 0.97, "r²SCAN": 1.32, "rev-vdW-DF2": 0.94, "PBE0-D3(BJ)": 1.09}, "products": {"r²SCAN+rVV10": -0.18, "r²SCAN": 0.0, "rev-vdW-DF2": -0.19, "PBE0-D3(BJ)": -0.17}}, "barrier_eV": {"r²SCAN+rVV10": 1.72, "r²SCAN": 1.7, "rev-vdW-DF2": 1.54, "PBE0-D3(BJ)": 1.72}, "r²SCAN+rVV10": {"zero-point_energies_to_add_eV": {"before the top": 0.1, "top": 0.0, "products": -0.05}, "top's_imaginary_wavenumber_with_the_rest_of_the_film_held_per_cm": 804, "bare_film": {"M's_neighbours_Å": "O 1.62, O 1.62, O 1.62, O 1.63", "X's_neighbours_Å": "H 0.97, Si 1.62", "angles_at_X_from_M_degrees": [115], "distances_Å": {"M–X": 1.62}, "Bader_charges": {"M": 3.26, "X": -1.46}, "gap_at_Γ_eV": {"r²SCAN+rVV10": 6.28, "PBE0-D3(BJ)": 8.32}}, "before the top": {"distances_Å": {"M–X": 1.61, "M–Y": 3.44, "Y–H": 0.97, "X–H": 3.02}, "Bader_charges": {"M": 3.26, "X": -1.49, "Y": -1.16, "H": 0.62}, "Y's_neighbours_Å": "H 0.97, C 1.45", "gap_at_Γ_eV": {"r²SCAN+rVV10": 5.54, "PBE0-D3(BJ)": 7.54}}, "top": {"distances_Å": {"M–X": 1.8, "M–Y": 1.82, "Y–H": 1.32, "X–H": 1.13}, "Bader_charges": {"M": 3.27, "X": -1.39, "Y": -1.32, "H": 0.65}, "gap_at_Γ_eV": {"r²SCAN+rVV10": 5.11, "PBE0-D3(BJ)": 7.09}}, "products": {"distances_Å": {"M–Y": 1.62}, "Bader_charges": {"M": 3.26, "Y": -1.39}, "Y's_neighbours_Å": "C 1.44, Si 1.62", "gap_at_Γ_eV": {"r²SCAN+rVV10": 5.68, "PBE0-D3(BJ)": 7.68}}, "atoms_about_M_at_the_top_Å": "Si(M) 0.00 0.00 0.00; O 1.54 -0.08 0.55; O -0.23 0.91 -1.35; O -0.11 -1.51 -0.77; O(X) -1.12 -0.69 1.23; O(Y) -0.54 1.39 1.03; H(H) -1.29 0.40 1.48; H -1.86 -1.15 0.77; C -0.97 2.67 0.55; H -1.80 2.56 -0.14; H -0.15 3.18 0.04; H -1.28 3.26 1.41; O -3.34 -1.84 0.03; O -3.79 0.52 0.97", "rates": {"25 °C": {"log10_prefactor_per_s": 13.9, "log10_rate_once_there_per_s": -15.2, "log10_rate_at_1_bar_per_s": -15.2, "its_range_over_the_methods": [-19.2, -12.8], "free_energy_of_reaction_eV": -0.16}, "400 °C": {"log10_prefactor_per_s": 13.0, "log10_rate_once_there_per_s": 0.1, "log10_rate_at_1_bar_per_s": -4.1, "its_range_over_the_methods": [-6.7, -3.9], "free_energy_of_reaction_eV": -0.13}, "900 °C": {"log10_prefactor_per_s": 12.8, "log10_rate_once_there_per_s": 5.4, "log10_rate_at_1_bar_per_s": -0.8, "its_range_over_the_methods": [-2.3, -0.7], "free_energy_of_reaction_eV": -0.1}}}}, {"cell": 3, "atoms_M_and_X": [32, 39], "chosen_for": "a low top", "outcome": "The path has one saddle. The barrier counts from another minimum of the molecule's, which lies 0.68 eV under the path's start.", "over_the_free_gas_and_the_bare_film_eV": {"before the top": {"r²SCAN+rVV10": -0.61, "r²SCAN": -0.24, "rev-vdW-DF2": -0.5, "PBE0-D3(BJ)": -0.52}, "top": {"r²SCAN+rVV10": 0.43, "r²SCAN": 0.82, "rev-vdW-DF2": 0.42, "PBE0-D3(BJ)": 0.59}, "products": {"r²SCAN+rVV10": -0.06, "r²SCAN": 0.11, "rev-vdW-DF2": -0.09, "PBE0-D3(BJ)": -0.08}}, "barrier_eV": {"r²SCAN+rVV10": 1.04, "r²SCAN": 1.06, "rev-vdW-DF2": 0.92, "PBE0-D3(BJ)": 1.11}, "r²SCAN+rVV10": {"zero-point_energies_to_add_eV": {"before the top": 0.11, "top": -0.01, "products": -0.02}, "top's_imaginary_wavenumber_with_the_rest_of_the_film_held_per_cm": 833, "bare_film": {"M's_neighbours_Å": "O 1.61, O 1.62, O 1.63, O 1.64", "X's_neighbours_Å": "H 0.97, Si 1.61", "angles_at_X_from_M_degrees": [120], "distances_Å": {"M–X": 1.61}, "Bader_charges": {"M": 3.26, "X": -1.46}, "gap_at_Γ_eV": {"r²SCAN+rVV10": 6.12, "PBE0-D3(BJ)": 8.18}}, "before the top": {"distances_Å": {"M–X": 1.6, "M–Y": 3.38, "Y–H": 0.98, "X–H": 3.0}, "Bader_charges": {"M": 3.25, "X": -1.5, "Y": -1.19, "H": 0.64}, "Y's_neighbours_Å": "H 0.98, C 1.43", "gap_at_Γ_eV": {"r²SCAN+rVV10": 4.94, "PBE0-D3(BJ)": 6.97}}, "top": {"distances_Å": {"M–X": 1.93, "M–Y": 1.74, "Y–H": 1.13, "X–H": 1.31}, "Bader_charges": {"M": 3.26, "X": -1.35, "Y": -1.35, "H": 0.65}, "gap_at_Γ_eV": {"r²SCAN+rVV10": 5.95, "PBE0-D3(BJ)": 7.99}}, "products": {"distances_Å": {"M–Y": 1.61}, "Bader_charges": {"M": 3.26, "Y": -1.4}, "Y's_neighbours_Å": "C 1.44, Si 1.61", "gap_at_Γ_eV": {"r²SCAN+rVV10": 5.41, "PBE0-D3(BJ)": 7.41}}, "atoms_about_M_at_the_top_Å": "Si(M) 0.00 0.00 0.00; O -1.60 -0.05 0.39; O 0.89 -1.31 0.52; O 0.50 1.14 1.12; O(Y) 0.55 0.99 -1.32; O(X) -0.36 -0.94 -1.65; H(H) 0.28 0.15 -2.01; H 0.15 -1.75 -1.75; C 1.33 2.20 -1.51; Si -2.84 -0.99 -0.06; H 1.35 2.73 -0.56; H 2.34 1.91 -1.81; H 0.83 2.79 -2.28; O -3.24 -0.81 -1.60; O 2.15 -0.91 -3.49; O 0.54 0.74 -4.65; O -0.10 -1.80 -4.48; Si 1.09 -0.77 -4.72", "rates": {"25 °C": {"log10_prefactor_per_s": 14.7, "log10_rate_once_there_per_s": -2.9, "log10_rate_at_1_bar_per_s": -3.6, "its_range_over_the_methods": [-10.0, -3.3], "free_energy_of_reaction_eV": 0.01}, "400 °C": {"log10_prefactor_per_s": 13.8, "log10_rate_once_there_per_s": 6.0, "log10_rate_at_1_bar_per_s": 0.6, "its_range_over_the_methods": [-2.3, 0.7], "free_energy_of_reaction_eV": 0.09}, "900 °C": {"log10_prefactor_per_s": 13.7, "log10_rate_once_there_per_s": 9.2, "log10_rate_at_1_bar_per_s": 2.2, "its_range_over_the_methods": [0.5, 2.3], "free_energy_of_reaction_eV": 0.19}}}}, {"cell": 4, "atoms_M_and_X": [2, 38], "chosen_for": "being typical", "outcome": "The path has 2 saddles. The barrier counts from another minimum of the molecule's, which lies 0.05 eV under the path's start.", "over_the_free_gas_and_the_bare_film_eV": {"before the top": {"r²SCAN+rVV10": -0.19, "r²SCAN": 0.2, "rev-vdW-DF2": 0.02, "PBE0-D3(BJ)": -0.04}, "top": {"r²SCAN+rVV10": 1.02, "r²SCAN": 1.42, "rev-vdW-DF2": 1.1, "PBE0-D3(BJ)": 1.16}, "products": {"r²SCAN+rVV10": 0.07, "r²SCAN": 0.24, "rev-vdW-DF2": 0.11, "PBE0-D3(BJ)": 0.07}}, "barrier_eV": {"r²SCAN+rVV10": 1.21, "r²SCAN": 1.21, "rev-vdW-DF2": 1.07, "PBE0-D3(BJ)": 1.19}, "r²SCAN+rVV10": {"zero-point_energies_to_add_eV": {"before the top": 0.1, "top": 0.11, "products": -0.01}, "top's_imaginary_wavenumber_with_the_rest_of_the_film_held_per_cm": 105, "each_step's_start,_saddle_and_end_over_the_path's_start,_at_the_search's_settings,_eV": [[0.0, 1.1, 0.84], [0.84, 1.17, -0.07]], "bare_film": {"M's_neighbours_Å": "O 1.61, O 1.61, O 1.63, O 1.63", "X's_neighbours_Å": "H 0.97, Si 1.61", "angles_at_X_from_M_degrees": [122], "distances_Å": {"M–X": 1.61}, "Bader_charges": {"M": 3.26, "X": -1.46}, "gap_at_Γ_eV": {"r²SCAN+rVV10": 6.03, "PBE0-D3(BJ)": 8.08}}, "before the top": {"distances_Å": {"M–X": 1.61, "M–Y": 5.3, "Y–H": 0.97, "X–H": 5.59}, "Bader_charges": {"M": 3.26, "X": -1.46, "Y": -1.19, "H": 0.62}, "Y's_neighbours_Å": "H 0.97, C 1.43", "gap_at_Γ_eV": {"r²SCAN+rVV10": 4.99, "PBE0-D3(BJ)": 7.01}}, "top": {"distances_Å": {"M–X": 2.6, "M–Y": 1.65, "Y–H": 1.93, "X–H": 0.97}, "Bader_charges": {"M": 3.24, "X": -1.26, "Y": -1.38, "H": 0.63}, "gap_at_Γ_eV": {"r²SCAN+rVV10": 5.11, "PBE0-D3(BJ)": 7.14}}, "products": {"distances_Å": {"M–Y": 1.6}, "Bader_charges": {"M": 3.26, "Y": -1.41}, "Y's_neighbours_Å": "C 1.43, Si 1.60", "gap_at_Γ_eV": {"r²SCAN+rVV10": 5.5, "PBE0-D3(BJ)": 7.49}}, "atoms_about_M_at_the_top_Å": "Si(M) 0.00 0.00 0.00; O 0.41 1.54 0.14; O -1.21 -0.29 1.05; O(Y) 1.35 -0.90 -0.34; O -0.75 -0.25 -1.48; C 2.31 -0.14 -1.12; O(X) 1.28 -0.71 2.14; H 1.82 0.47 -1.87; H(H) 1.86 -1.18 1.51; Si -0.41 -1.54 -2.41; Si -2.81 -0.36 0.79; H 2.88 0.51 -0.46; H 0.72 -1.41 2.52; O -0.42 -2.94 -1.62; H 2.93 -0.87 -1.62; O 0.98 -1.39 -3.21; O 3.76 1.11 1.72; O -0.24 -2.52 3.67; O 0.00 -0.03 4.51; O 2.36 1.20 3.97", "rates": {"25 °C": {"log10_prefactor_per_s": 12.0, "log10_rate_once_there_per_s": -8.5, "log10_rate_at_1_bar_per_s": -15.9, "its_range_over_the_methods": [-22.6, -15.9], "free_energy_of_reaction_eV": 0.18}, "400 °C": {"log10_prefactor_per_s": 12.1, "log10_rate_once_there_per_s": 3.0, "log10_rate_at_1_bar_per_s": -5.2, "its_range_over_the_methods": [-8.2, -5.2], "free_energy_of_reaction_eV": 0.29}, "900 °C": {"log10_prefactor_per_s": 12.1, "log10_rate_once_there_per_s": 6.9, "log10_rate_at_1_bar_per_s": -1.4, "its_range_over_the_methods": [-3.1, -1.4], "free_energy_of_reaction_eV": 0.44}}}}, {"cell": 5, "atoms_M_and_X": [1, 38], "chosen_for": "being typical", "outcome": "The path has 2 saddles. The barrier counts from another minimum of the molecule's, which lies 0.18 eV under the path's start.", "over_the_free_gas_and_the_bare_film_eV": {"before the top": {"r²SCAN+rVV10": -0.55, "r²SCAN": -0.17, "rev-vdW-DF2": -0.42, "PBE0-D3(BJ)": -0.45}, "top": {"r²SCAN+rVV10": 0.99, "r²SCAN": 1.38, "rev-vdW-DF2": 1.03, "PBE0-D3(BJ)": 1.09}, "products": {"r²SCAN+rVV10": 0.17, "r²SCAN": 0.34, "rev-vdW-DF2": 0.2, "PBE0-D3(BJ)": 0.15}}, "barrier_eV": {"r²SCAN+rVV10": 1.54, "r²SCAN": 1.56, "rev-vdW-DF2": 1.45, "PBE0-D3(BJ)": 1.54}, "r²SCAN+rVV10": {"zero-point_energies_to_add_eV": {"before the top": 0.06, "top": -0.01, "products": -0.02}, "top's_imaginary_wavenumber_with_the_rest_of_the_film_held_per_cm": 726, "each_step's_start,_saddle_and_end_over_the_path's_start,_at_the_search's_settings,_eV": [[0.0, 1.3, 1.08], [0.98, 1.07, 0.63]], "bare_film": {"M's_neighbours_Å": "O 1.61, O 1.61, O 1.61, O 1.62", "X's_neighbours_Å": "H 0.97, Si 1.61", "angles_at_X_from_M_degrees": [127], "distances_Å": {"M–X": 1.61}, "Bader_charges": {"M": 3.26, "X": -1.48}, "gap_at_Γ_eV": {"r²SCAN+rVV10": 6.13, "PBE0-D3(BJ)": 8.2}}, "before the top": {"distances_Å": {"M–X": 1.61, "M–Y": 3.57, "Y–H": 0.97, "X–H": 3.98}, "Bader_charges": {"M": 3.26, "X": -1.47, "Y": -1.18, "H": 0.62}, "Y's_neighbours_Å": "H 0.97, C 1.43", "gap_at_Γ_eV": {"r²SCAN+rVV10": 4.83, "PBE0-D3(BJ)": 6.86}}, "top": {"distances_Å": {"M–X": 1.78, "M–Y": 1.86, "Y–H": 1.33, "X–H": 1.11}, "Bader_charges": {"M": 3.26, "X": -1.39, "Y": -1.33, "H": 0.66}, "gap_at_Γ_eV": {"r²SCAN+rVV10": 4.98, "PBE0-D3(BJ)": 6.98}}, "products": {"distances_Å": {"M–Y": 1.62}, "Bader_charges": {"M": 3.26, "Y": -1.39}, "Y's_neighbours_Å": "C 1.44, Si 1.62", "gap_at_Γ_eV": {"r²SCAN+rVV10": 5.27, "PBE0-D3(BJ)": 7.28}}, "atoms_about_M_at_the_top_Å": "Si(M) 0.00 0.00 0.00; O 0.99 0.33 1.25; O -0.55 -1.52 -0.21; O -1.41 0.55 0.76; O(X) -0.33 1.02 -1.42; O(Y) 1.43 -0.18 -1.19; H(H) 0.55 0.52 -1.89; H -1.21 0.96 -1.81; Si -0.12 -2.95 0.35; C 2.27 -1.29 -1.43; Si -2.41 1.73 0.42; H 1.71 -2.22 -1.43; H 3.05 -1.35 -0.66; O 1.53 3.07 -0.49; O -2.96 1.52 -1.12; O 3.49 0.87 0.57; H 2.74 -1.17 -2.41; O -0.62 1.58 -4.03; O 2.06 2.47 -3.12", "rates": {"25 °C": {"log10_prefactor_per_s": 12.5, "log10_rate_once_there_per_s": -13.5, "log10_rate_at_1_bar_per_s": -13.7, "its_range_over_the_methods": [-19.9, -13.7], "free_energy_of_reaction_eV": 0.25}, "400 °C": {"log10_prefactor_per_s": 11.7, "log10_rate_once_there_per_s": 0.2, "log10_rate_at_1_bar_per_s": -4.0, "its_range_over_the_methods": [-6.9, -4.0], "free_energy_of_reaction_eV": 0.32}, "900 °C": {"log10_prefactor_per_s": 11.4, "log10_rate_once_there_per_s": 4.8, "log10_rate_at_1_bar_per_s": -0.6, "its_range_over_the_methods": [-2.3, -0.6], "free_energy_of_reaction_eV": 0.42}}}, "doubts": ["Some of these results are doubtful; see the notes after them."], "notes_on_the_results": {"doubts": ["The path's stretches weren't all joined by saddles' own descents, so it may have a further hump."]}}, {"cell": 5, "atoms_M_and_X": [18, 37], "chosen_for": "being typical", "outcome": "The path has one saddle. The barrier counts from another minimum of the molecule's, which lies 1.43 eV under the path's start. The molecule rests on another atom than M, and the barrier includes its move from there, where it may split more easily.", "over_the_free_gas_and_the_bare_film_eV": {"before the top": {"r²SCAN+rVV10": -0.72, "r²SCAN": -0.36, "rev-vdW-DF2": -0.63, "PBE0-D3(BJ)": -0.63}, "top": {"r²SCAN+rVV10": 0.98, "r²SCAN": 1.37, "rev-vdW-DF2": 1.03, "PBE0-D3(BJ)": 1.14}, "products": {"r²SCAN+rVV10": 0.05, "r²SCAN": 0.22, "rev-vdW-DF2": 0.1, "PBE0-D3(BJ)": 0.03}}, "barrier_eV": {"r²SCAN+rVV10": 1.71, "r²SCAN": 1.73, "rev-vdW-DF2": 1.66, "PBE0-D3(BJ)": 1.77}, "r²SCAN+rVV10": {"zero-point_energies_to_add_eV": {"before the top": 0.11, "top": 0.01, "products": -0.04}, "top's_imaginary_wavenumber_with_the_rest_of_the_film_held_per_cm": 829, "bare_film": {"M's_neighbours_Å": "O 1.61, O 1.61, O 1.62, O 1.65", "X's_neighbours_Å": "H 0.97, Si 1.61", "angles_at_X_from_M_degrees": [123], "distances_Å": {"M–X": 1.61}, "Bader_charges": {"M": 3.26, "X": -1.47}, "gap_at_Γ_eV": {"r²SCAN+rVV10": 6.13, "PBE0-D3(BJ)": 8.2}}, "before the top": {"distances_Å": {"M–X": 1.63, "M–Y": 3.67, "Y–H": 0.99, "X–H": 1.73}, "Bader_charges": {"M": 3.26, "X": -1.46, "Y": -1.28, "H": 0.68}, "Y's_neighbours_Å": "H 0.99, C 1.45, Si 1.99", "other_bonds_changed": {"made": {"Si–O(Y)": 1}}, "gap_at_Γ_eV": {"r²SCAN+rVV10": 5.84, "PBE0-D3(BJ)": 7.91}}, "top": {"distances_Å": {"M–X": 1.91, "M–Y": 1.75, "Y–H": 1.11, "X–H": 1.36}, "Bader_charges": {"M": 3.27, "X": -1.36, "Y": -1.34, "H": 0.66}, "gap_at_Γ_eV": {"r²SCAN+rVV10": 5.66, "PBE0-D3(BJ)": 7.69}}, "products": {"distances_Å": {"M–Y": 1.6}, "Bader_charges": {"M": 3.26, "Y": -1.4}, "Y's_neighbours_Å": "C 1.43, Si 1.60", "gap_at_Γ_eV": {"r²SCAN+rVV10": 5.42, "PBE0-D3(BJ)": 7.42}}, "atoms_about_M_at_the_top_Å": "Si(M) 0.00 0.00 0.00; O 1.02 -0.29 -1.24; O -0.79 1.44 -0.02; O -1.27 -0.96 -0.49; O(Y) 0.15 -0.93 1.47; O(X) 1.31 0.88 1.07; H(H) 0.88 -0.17 1.83; H 2.22 0.77 0.78; C -0.94 -1.56 2.18; Si -0.64 2.76 -0.89; H -1.76 -0.85 2.29; H -1.27 -2.42 1.60; H 0.58 2.69 1.91; H -0.54 -1.88 3.14; O 2.95 -0.21 3.29", "rates": {"25 °C": {"log10_prefactor_per_s": 14.3, "log10_rate_once_there_per_s": -14.6, "log10_rate_at_1_bar_per_s": -14.6, "its_range_over_the_methods": [-19.8, -14.3], "free_energy_of_reaction_eV": 0.09}, "400 °C": {"log10_prefactor_per_s": 13.5, "log10_rate_once_there_per_s": 0.7, "log10_rate_at_1_bar_per_s": -4.0, "its_range_over_the_methods": [-6.8, -4.0], "free_energy_of_reaction_eV": 0.14}, "900 °C": {"log10_prefactor_per_s": 13.3, "log10_rate_once_there_per_s": 6.0, "log10_rate_at_1_bar_per_s": -0.6, "its_range_over_the_methods": [-2.2, -0.6], "free_energy_of_reaction_eV": 0.19}}}}], "run_times": ["r²SCAN+rVV10 relaxation of the film alone, in VASP, 5 runs (117 atoms): 204 to 357 s each on 16 vCPUs (AMD EPYC, Intel Xeon).", "a search for the reaction's paths with the learned potential PET-MAD and D3(BJ), 5 runs (123 atoms): 1,211 to 2,124 s each on 8 vCPUs (AMD EPYC, Intel Xeon).", "r²SCAN+rVV10 search for the saddle and its two sides, in VASP, with the learned potential PET-MAD choosing the steps, 6 runs (123 atoms): 1,599 to 4,999 s each on 16 vCPUs (AMD EPYC, Intel Xeon).", "r²SCAN+rVV10 relaxation of the products, in VASP, with the learned potential PET-MAD choosing the steps, 12 runs (120 atoms): 182 to 721 s each on 16 vCPUs (AMD EPYC, Intel Xeon).", "r²SCAN+rVV10 relaxation of the film once the gas is taken out, in VASP, with the learned potential PET-MAD choosing the steps, 6 runs (117 atoms): 259 to 771 s each on 16 vCPUs (AMD EPYC).", "a search for the molecule's other poses with the learned potential PET-MAD and D3(BJ), 6 runs (123 atoms): 96 to 173 s each on 4 vCPUs (AMD EPYC).", "r²SCAN+rVV10 relaxation of the intact molecule, in VASP, with the learned potential PET-MAD choosing the steps (123 atoms): 187 s on 16 vCPUs (AMD EPYC).", "single points in r²SCAN+rVV10, then rev-vdW-DF2, then r²SCAN, then PBE0-D3(BJ), in VASP, 24 runs (3 to 123 atoms): 158 to 2,192 s each on 16 vCPUs (AMD EPYC, Intel Xeon).", "r²SCAN+rVV10 vibrations of the reacting atoms, by finite differences, in VASP, 24 runs (117 to 123 atoms): 846 to 4,104 s each on 16 vCPUs (AMD EPYC, Intel Xeon).", "r²SCAN+rVV10 single points with no spin, opposed spins and as a triplet, in VASP, 12 runs (120 to 123 atoms): 644 to 1,869 s each on 16 vCPUs (AMD EPYC, Intel Xeon).", "r²SCAN+rVV10 relaxation and vibrations of the free gas, in VASP, 2 runs (3 to 6 atoms): 507 to 964 s each on 16 vCPUs (AMD EPYC, Intel Xeon)."]}